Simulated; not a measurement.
{"formula": "TiAu3Zn", "space_group": "C2/m", "property": "electric field gradients and quadrupole couplings", "method": {"name": "r²SCAN", "program": "dft", "known_error": "These runs use the DFT code's usual PAW data, as the ground state did."}, "notes": ["The gradients are for atoms at rest. Vzz is the tensor's principal value of largest size. A coupling is the size of eQVzz/h, for the isotope's tabulated quadrupole moment Q (Stone, IAEA, INDC(NDS)-0833, 2021). A site's number counts its element's sites in the structure's order.", "Spin–orbit coupling is left out, which can move the gradients at and beside Au. In our tests it moved some heavy elements' by next to nothing, and Bi's in Bi₂Se₃ by over half.", "The gradients are those of the magnetic state, whose order, uneven filling of the orbitals or slight distortion can give a site a gradient or an asymmetry that the structure's symmetry forbids. Where it makes a site's atoms differ, the largest is given. An NQR line leaves out the hyperfine field of that order, which would split it.", "The remaining notes are on the crystal's structure and ground state.", "r²SCAN can give a metal moments that are too large, or that the real one lacks, and can choose the wrong order."], "caution": "Some of these results are doubtful; see the notes after them.", "structure": {"cell": {"a": 9.285, "b": 4.003, "c": 8.938, "beta": 94.21}, "sites": [["Ti", "4i", 0.1538, 0, 0.0593], ["Au", "4i", 0.0772, 0, 0.3673], ["Au", "4i", 0.2365, 0, 0.7497], ["Au", "4i", 0.4555, 0, 0.1479], ["Zn", "4i", 0.3632, 0, 0.4389]], "relaxed_in": "r²SCAN", "starting_structure": "a calculated one from the Alexandria database"}, "values": {"sites": {"Ti": {"Vzz_1e21_V_per_m2": 0.63, "asymmetry": 0.28, "isotope": "49Ti", "quadrupole_coupling_size_MHz": 3.77, "highest_NQR_line_MHz": 0.802}, "Au1": {"Vzz_1e21_V_per_m2": -12.2, "asymmetry": 0.11, "Vzz_axis": "at 74° to its shortest bond (to Zn)", "isotope": "197Au", "quadrupole_coupling_size_MHz": 161, "highest_NQR_line_MHz": 80.5}, "Au2": {"Vzz_1e21_V_per_m2": 9.87, "asymmetry": 0.72, "Vzz_axis": "at 47° to its shortest bond (to Zn)", "isotope": "197Au", "quadrupole_coupling_size_MHz": 130, "highest_NQR_line_MHz": 70.6}, "Au3": {"Vzz_1e21_V_per_m2": -4.19, "asymmetry": 0.61, "Vzz_axis": "at 32° to its shortest bond (to Zn)", "isotope": "197Au", "quadrupole_coupling_size_MHz": 55.5, "highest_NQR_line_MHz": 29.4}, "Zn": {"Vzz_1e21_V_per_m2": 2.0, "asymmetry": 0.29, "isotope": "67Zn", "quadrupole_coupling_size_MHz": 5.89, "highest_NQR_line_MHz": 1.74}}}, "ground_state": {"method": "r²SCAN", "program": "dft", "energy_above_hull_meV_per_atom": 78, "magnetic_order": "ferromagnetic"}, "notes_on_the_results": {"notes": ["By Löwdin's projections in the DFT code, Au1's d orbitals hold 9.75 electrons, and dxy + dx²−y² − (dxz + dyz)/2 − dz² is +0.02, with z along the axis of Vzz; Au2's d orbitals hold 9.69 electrons, and dxy + dx²−y² − (dxz + dyz)/2 − dz² is 0.00, with z along the axis of Vzz; Au3's d orbitals hold 9.65 electrons, and dxy + dx²−y² − (dxz + dyz)/2 − dz² is −0.01, with z along the axis of Vzz. These counts move charge from anions to cations, so they compare only between sites with like neighbours, and to about 0.03 electron. A positive imbalance makes Vzz more positive, but uneven p orbitals, which aren't counted, often outweigh it.", "The gradient at Au1, Au2 and Au3 is less sure than the known error says. Those of linear gold(I) were 11 to 38% too small, and those of square-planar gold(III) up to 1.9 mm/s off, most of all where the measured one is near zero.", "At Ti and Zn, a coarser mesh of k-points may change the gradient by up to a quarter, or by 0.04 × 10²¹ V/m² where it is small."]}, "run_times": {"this_property": ["r²SCAN single point with electric field gradients (10 atoms, 2,400 k-points, spin-polarised): 3.4 min on 16 vCPUs (Intel Xeon).", "r²SCAN single point with electric field gradients on a coarser k-mesh as a check (10 atoms, 1,176 k-points, spin-polarised): 71 s on 16 vCPUs (Intel Xeon).", "r²SCAN single point (10 atoms, 576 k-points, spin-polarised): 65 s on 16 vCPUs (AMD EPYC).", "Together these used 91 vCPU-minutes."]}}